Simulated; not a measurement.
{"formula": "Mg2Ni3Al9", "space_group": "C2/c", "property": "plasma frequency and Fermi velocity", "method": {"name": "r²SCAN", "program": "The DFT code and BoltzTraP2 26.3.1", "known_error": "In our tests on 28 metals, its plasma frequencies missed the measured ones by 13% in the median and were mostly too high, most of all in the magnets Fe and FeSn, at 1.7 and 2.6 times the measured."}, "notes": ["BoltzTraP2 interpolated the bands from 2844 irreducible k-points. The sums over the Fermi surface are at 300 K, without spin–orbit coupling. The plasma frequency is Drude's, unscreened. All electrons are taken to have one mean free path λ, which isn't calculated. Correlations that make electrons heavier are left out."], "values": {"plasma_frequency_eV": 3.22, "rms_fermi_velocity_1e5_m_per_s": 5.38, "resistivity_times_mean_free_path_1e-16_ohm_m2": 27.4, "lowest_plasma_frequency_eV": 2.69, "highest_plasma_frequency_eV": 3.63, "resistivity_times_mean_free_path_along_best_axis_1e-16_ohm_m2": 21.0, "resistivity_times_mean_free_path_along_worst_axis_1e-16_ohm_m2": 38.6}, "structure": {"cell": {"a": 12.729, "b": 7.189, "c": 10.082, "beta": 115.28}, "sites": [["Mg", "8f", 0.176, 0.0771, 0.2479], ["Ni", "4c", 0.25, 0.25, 0], ["Ni", "8f", 0.0878, 0.2464, 0.5069], ["Al", "4e", 0, 0.3469, 0.25], ["Al", "8f", 0.0575, 0.0721, 0.9213], ["Al", "8f", 0.1015, 0.4097, 0.0539], ["Al", "8f", 0.1061, 0.3145, 0.7493], ["Al", "8f", 0.2266, 0.4127, 0.4298]], "relaxed_in": "r²SCAN", "starting_structure": "a calculated one from the Alexandria database"}, "ground_state": {"method": "r²SCAN", "program": "dft", "energy_above_hull_meV_per_atom": 15, "magnetic_order": "none"}, "notes_on_the_results": {"notes": ["The plasma frequency is 3.63 eV along a, 3.27 along b and 2.69 normal to the ab plane, with a root mean square of 3.22. On their own k-mesh, these sums have 0.20 states per eV and atom at the Fermi level.", "The resistivity times λ is 21.0 × 10⁻¹⁶ Ω m² at 4° from a, 27.7 along b and 38.6 at 4° from the normal to the ab plane, with a harmonic mean of 27.4."]}, "run_times": {"this_property": ["r²SCAN single point with band energies, 13 runs (28 atoms, 108 k-points): from 21 s (bands at 60 k-points) to 81 s (bands at 711 k-points) on 16 vCPUs (AMD EPYC), summing to 12 min.", "BoltzTraP2, band interpolation and Boltzmann transport, 5 runs (28 atoms, 8 bands): from 4 s (60 irreducible k-points) to 60 s (2,844 irreducible k-points) on 4 vCPUs (AMD EPYC), summing to 83 s.", "Together these used 3.3 vCPU-hours."]}}